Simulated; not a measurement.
{"formula": "Ca2La2Pd15", "space_group": "R-3m", "property": "relaxed structure and formation energy", "method": {"name": "r²SCAN", "program": "dft", "known_error": "On alloys and other crystals with few anions or none in our tests, it missed measured formation enthalpies by 0.05 eV per atom and volumes by 1.5% on average. Its competing phases and elements may have used any of our builds. Put on one zero, their energies agreed within 0.13 meV per atom in nine of ten, but about one magnetic run in fifty ended in another state."}, "notes": ["A learned potential took the relaxation's first steps, and DFT finished it. No distortion of lower symmetry was looked for, except any that an order of spins or orbitals brings, so the crystal may be unstable against one.", "The hull is built from a list of measured and predicted phases of these elements, in the same method. Most of those were relaxed by a learned potential and then loosely by DFT, which in a few left the potential's cell as it was.", "In our tests the cohesive energies of 22 transition metals missed by 0.4 eV per atom on average, and a compound carries its elements' errors in proportion.", "The states at the Fermi level are averaged over about 0.1 eV.", "A label such as Pd1 counts that element's sites, in the structure's order.", "The formation energy is relative to fcc Ca, double hcp La and fcc Pd (ferromagnetic in r²SCAN, unlike the real metal; the moments lower that metal by about 10 meV per Pd atom).", "Our list of phases has no other structure of this formula, so none was compared."], "structure": {"cell": {"a": 9.214, "c": 13.975}, "sites": [["Ca", "6c", 0, 0, 0.1031], ["La", "6c", 0, 0, 0.3566], ["Pd", "9d", 0.5, 0, 0.5], ["Pd", "18f", 0.3115, 0, 0], ["Pd", "18h", 0.1633, 0.8367, 0.4883]], "relaxed_in": "r²SCAN", "before_relaxation": {"source": "a calculated one from the Alexandria database", "space_group": "R-3m", "cell": {"a": 9.297, "c": 14.072}, "sites": [["Ca", "6c", 0, 0, 0.1032], ["La", "6c", 0, 0, 0.3569], ["Pd", "9d", 0.5, 0, 0.5], ["Pd", "18f", 0.3136, 0, 0], ["Pd", "18h", 0.1632, 0.8368, 0.4894]]}}, "values": {"formation_energy_eV_per_atom": -0.552, "energy_above_hull_meV_per_atom": 61, "cohesive_energy_eV_per_atom": 4.42, "band_gap_eV": 0.0, "states_at_fermi_level_per_eV_per_atom": 0.69, "unenhanced_sommerfeld_coefficient_mJ_per_K2_per_mol_of_atoms": 1.63, "density_g_per_cm3": 9.47, "volume_Å3_per_atom": 18.03, "magnetic_order": "none", "dimensions_of_bonding": 3, "is_polar": false, "nearest_neighbours_Å": {"Pd–Pd": 2.63, "Ca–Pd": 2.8, "La–Pd": 3.19}, "neighbours": {"Ca": "12 Pd (3 at 2.80, 3 at 2.91 and 6 at 3.21 Å), 1 Ca at 2.88 Å and 1 La at 3.54 Å", "La": "18 Pd at 3.19 to 3.76 Å, 1 Ca at 3.54 Å and 1 La at 4.01 Å", "Pd1": "8 Pd (4 at 2.69 and 4 at 2.74 Å), 2 Ca at 2.80 Å and 2 La at 3.76 Å [icosahedron]", "Pd2": "8 Pd at 2.74 to 2.89 Å, 2 La at 3.19 Å and 2 Ca at 3.21 Å", "Pd3": "8 Pd at 2.63 to 2.89 Å, 1 Ca at 2.91 Å and 3 La (1 at 3.19, 1 at 3.39 and 1 at 3.68 Å) [distorted icosahedron]"}, "lowest_mixture_of_other_formulas": [{"formula": "LaPd5", "space_group": "P6/mmm", "share_of_atoms": 0.474, "formation_energy_eV_per_atom": -0.594, "structure_is_from": "the Materials Project"}, {"formula": "Ca2LaPd9", "space_group": "R-3m", "share_of_atoms": 0.316, "formation_energy_eV_per_atom": -0.67, "structure_is_from": "Alexandria"}, {"formula": "CaPd3", "space_group": "R-3m", "share_of_atoms": 0.21, "formation_energy_eV_per_atom": -0.571, "structure_is_by_analogy": true}], "energy_above_that_mixture_meV_per_atom": 61}, "notes_on_the_results": {"notes": ["No lower state came from starting with parallel or opposed spins."]}, "run_times": {"relaxation_and_ground_state": ["The learned potential PET-MAD, first guess at the structure, which DFT may not use (19 atoms): 13 s on 4 vCPUs (Intel Xeon).", "r²SCAN single point, 2 runs (19 atoms): 27 s (108 k-points, light settings) and 41 s (32 k-points, spin-polarised) on 4 vCPUs (Intel Xeon).", "r²SCAN single point, 11 runs (19 atoms): from 6 s to 32 s (both of those: 108 k-points, spin-polarised, light settings) on 16 vCPUs, summing to 2.7 min.", "r²SCAN relaxation (19 atoms, 112 k-points, 6 steps): 20 s on 16 vCPUs (Intel Xeon).", "r²SCAN single point with band energies (19 atoms, 175 k-points, bands at 100 k-points): 17 s on 16 vCPUs (AMD EPYC).", "Together these used 59 vCPU-minutes."]}}